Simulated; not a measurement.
{"formula": "Nd3WO6(BO3)", "space_group": "P6_3", "property": "phonon spectrum", "method": {"name": "harmonic phonons by finite displacements in r²SCAN", "program": "Our DFT code for the forces and phonopy 4.13 for the interpolation, with our own scripts for the force constants and sums", "known_error": "In our tests of r²SCAN on insulators without moments, the highest optical frequency at Γ, without any longitudinal shift, was typically 1.3% from the measured one (91 crystals) and the entropy at 298 K 1.2% (62), with nine in ten within about 6 and 4%, but one soft polar mode was 30% too low."}, "notes": ["The force constants are from frozen waves at 4 distinct wavevectors, on a superlattice that is at least 11 Å across.", "The LO–TO splitting is from Born charges and ε∞ found by perturbation theory in our DFT code with r²SCAN.", "The optical frequencies at Γ are without the shift of the longitudinal modes.", "The sums over the modes are given whether or not the crystal survives to each temperature, and leave out anharmonicity and thermal expansion.", "The sums also lack the part of the 4f electrons that are held in the core.", "An instability between the calculated wavevectors could be missed, as could a weak one to a uniform strain.", "The Debye temperature is that of a Debye spectrum with the same mean frequency, and can lie far from the usual one, which rests on the sound waves.", "The dispersion's lines are in the reciprocal axes of the conventional cell, and run from Γ up to the wave that doubles the primitive cell. A point with * is interpolated, which is least sure for the lowest branches, and can make a real mode imaginary. At ζ = 0 the longitudinal modes have their shift for that direction.", "Our tests of these vibrations against measurement had no crystal with a partly filled 4f shell in the core.", "The values leave out spin–orbit coupling.", "The remaining notes are on the crystal's structure and ground state.", "Nd is calculated as trivalent, with its 4f electrons held in the core, so their moment and levels are left out. Its PAW file is pslibrary's, regenerated with an added f projector that was set by agreement with VASP.", "The gap in r²SCAN is usually too narrow, but the 4f levels that are left out, above all Pr's and Tb's, can really lie inside a wide gap, and make the real one narrower still.", "The ground state's values with spin–orbit coupling are our DFT code's without it, plus the changes that VASP finds in r²SCAN, since our DFT code can't add it with our PAW files that hold 4f electrons in the core."], "values": {"has_imaginary_modes": false, "highest_frequency_cm-1": 1349, "optical_frequencies_at_gamma_cm-1": [84, 94, 99, 99, 102, 102, 112, 112, 112, 119, 129, 129, 130, 140, 140, 160, 160, 166, 177, 177, 189, 194, 210, 210, 210, 210, 228, 247, 247, 249, 250, 250, 251, 260, 289, 289, 289, 299, 300, 300, 304, 304, 344, 348, 348, 386, 392, 397, 397, 431, 431, 488, 488, 489, 489, 540, 547, 547, 555, 555, 561, 564, 592, 595, 595, 609, 609, 671, 671, 683, 683, 684, 783, 819, 825, 932, 942, 1263, 1263, 1314, 1314], "highest_longitudinal_frequency_at_gamma_cm-1": 1349, "frequencies_at_zone_boundary_cm-1": {"M": [60, 60, 62, 63, 77, 84, 94, 97, 105, 108, 108, 112, 119, 121, 131, 139, 144, 147, 159, 165, 166, 173, 178, 189, 197, 198, 219, 222, 228, 230, 233, 241, 243, 255, 257, 258, 266, 277, 277, 289, 295, 296, 300, 304, 323, 347, 350, 352, 386, 389, 397, 432, 439, 453, 488, 496, 502, 513, 540, 544, 548, 554, 555, 559, 575, 578, 600, 611, 615, 615, 652, 662, 684, 692, 746, 783, 821, 823, 932, 942, 1262, 1264, 1315, 1344], "A": [71, 71, 83, 83, 87, 87, 102, 102, 105, 105, 115, 115, 125, 125, 134, 134, 143, 143, 175, 175, 177, 177, 189, 189, 201, 201, 205, 205, 219, 219, 233, 233, 246, 246, 252, 252, 289, 289, 309, 309, 312, 312, 312, 312, 319, 319, 338, 338, 403, 403, 422, 422, 466, 466, 475, 475, 501, 501, 543, 543, 545, 545, 554, 554, 599, 599, 608, 608, 624, 624, 644, 644, 691, 691, 750, 750, 831, 831, 937, 937, 1284, 1284, 1285, 1285], "L": [72, 72, 77, 77, 91, 91, 97, 97, 104, 104, 115, 115, 124, 124, 139, 139, 152, 152, 167, 167, 176, 176, 183, 183, 202, 202, 217, 217, 222, 222, 237, 237, 243, 243, 250, 250, 286, 286, 298, 298, 310, 310, 317, 317, 322, 322, 338, 338, 409, 409, 418, 418, 450, 450, 487, 487, 499, 499, 541, 541, 551, 551, 556, 556, 587, 587, 602, 602, 627, 627, 664, 664, 680, 680, 750, 750, 828, 828, 937, 937, 1285, 1285, 1287, 1287]}, "dispersion_cm-1": {"(ζ, 0, 0)": {"ζ = 0": [0, 0, 0, 84, 94, 99, 99, 102, 102, 112, 112, 112, 119, 129, 130, 132, 140, 140, 160, 167, 169, 177, 177, 189, 194, 210, 210, 210, 227, 228, 247, 247, 249, 250, 251, 252, 260, 289, 289, 299, 299, 300, 300, 303, 326, 344, 348, 348, 386, 392, 397, 431, 431, 457, 488, 489, 489, 522, 540, 547, 547, 555, 556, 561, 564, 592, 595, 595, 609, 617, 671, 671, 683, 684, 746, 783, 819, 825, 932, 942, 1263, 1263, 1314, 1349], "ζ = 1/4*": [30, 33, 56, 82, 85, 88, 89, 101, 106, 108, 113, 113, 115, 122, 125, 139, 143, 152, 159, 162, 169, 174, 176, 187, 194, 207, 214, 216, 225, 229, 241, 244, 247, 252, 254, 255, 263, 283, 286, 292, 296, 298, 301, 303, 325, 346, 349, 350, 386, 391, 397, 431, 434, 456, 487, 492, 496, 517, 543, 545, 546, 553, 557, 561, 567, 586, 598, 603, 610, 617, 663, 666, 684, 688, 746, 783, 819, 824, 932, 942, 1262, 1263, 1315, 1347], "ζ = 1/2": [60, 60, 62, 63, 77, 84, 94, 97, 105, 108, 108, 112, 119, 121, 131, 139, 144, 147, 159, 165, 166, 173, 178, 189, 197, 198, 219, 222, 228, 230, 233, 241, 243, 255, 257, 258, 266, 277, 277, 289, 295, 296, 300, 304, 323, 347, 350, 352, 386, 389, 397, 432, 439, 453, 488, 496, 502, 513, 540, 544, 548, 554, 555, 559, 575, 578, 600, 611, 615, 615, 652, 662, 684, 692, 746, 783, 821, 823, 932, 942, 1262, 1264, 1315, 1344]}, "(ζ, ζ, 0)": {"ζ = 0": [0, 0, 0, 84, 94, 99, 99, 102, 102, 112, 112, 112, 119, 129, 130, 132, 140, 140, 160, 167, 169, 177, 177, 189, 194, 210, 210, 210, 227, 228, 247, 247, 249, 250, 251, 252, 260, 289, 289, 299, 299, 300, 300, 303, 326, 344, 348, 348, 386, 392, 397, 431, 431, 457, 488, 489, 489, 522, 540, 547, 547, 555, 556, 561, 564, 592, 595, 595, 609, 617, 671, 671, 683, 684, 746, 783, 819, 825, 932, 942, 1263, 1263, 1314, 1349], "ζ = 1/3*": [55, 55, 67, 67, 70, 75, 98, 98, 106, 107, 112, 112, 130, 130, 131, 137, 137, 148, 148, 159, 170, 179, 179, 184, 200, 206, 206, 227, 227, 234, 237, 237, 243, 254, 254, 257, 268, 275, 275, 293, 293, 294, 301, 311, 311, 348, 351, 351, 388, 388, 398, 431, 446, 446, 493, 500, 500, 510, 539, 546, 546, 553, 553, 565, 575, 575, 607, 607, 617, 617, 642, 677, 677, 684, 748, 783, 822, 822, 932, 942, 1263, 1263, 1330, 1330], "ζ = 1/2": [60, 60, 62, 63, 77, 84, 94, 97, 105, 108, 108, 112, 119, 121, 131, 139, 144, 147, 159, 165, 166, 173, 178, 189, 197, 198, 219, 222, 228, 230, 233, 241, 243, 255, 257, 258, 266, 277, 277, 289, 295, 296, 300, 304, 323, 347, 350, 352, 386, 389, 397, 432, 439, 453, 488, 496, 502, 513, 540, 544, 548, 554, 555, 559, 575, 578, 600, 611, 615, 615, 652, 662, 684, 692, 746, 783, 821, 823, 932, 942, 1262, 1264, 1315, 1344]}, "(0, 0, ζ)": {"ζ = 0": [0, 0, 0, 86, 94, 99, 99, 102, 102, 112, 112, 112, 119, 129, 129, 137, 140, 140, 160, 160, 177, 177, 179, 194, 196, 210, 210, 210, 210, 228, 247, 247, 250, 250, 251, 260, 269, 289, 289, 289, 300, 300, 301, 303, 303, 344, 348, 348, 392, 397, 397, 431, 431, 484, 488, 488, 489, 489, 547, 547, 547, 555, 555, 564, 592, 595, 595, 609, 609, 623, 671, 671, 683, 683, 717, 783, 819, 845, 932, 943, 1263, 1263, 1314, 1314], "ζ = 1/4*": [41, 44, 74, 90, 92, 93, 98, 99, 102, 112, 114, 114, 117, 131, 132, 135, 135, 141, 169, 174, 174, 177, 187, 189, 190, 202, 203, 214, 220, 231, 234, 234, 244, 246, 257, 264, 277, 290, 291, 295, 300, 301, 311, 312, 331, 331, 337, 340, 399, 404, 419, 423, 431, 471, 483, 485, 487, 512, 541, 545, 551, 552, 554, 556, 594, 604, 605, 607, 609, 628, 640, 668, 687, 691, 725, 774, 822, 841, 934, 941, 1268, 1269, 1304, 1304], "ζ = 1/2": [71, 71, 83, 83, 87, 87, 102, 102, 105, 105, 115, 115, 125, 125, 134, 134, 143, 143, 175, 175, 177, 177, 189, 189, 201, 201, 205, 205, 219, 219, 233, 233, 246, 246, 252, 252, 289, 289, 309, 309, 312, 312, 312, 312, 319, 319, 338, 338, 403, 403, 422, 422, 466, 466, 475, 475, 501, 501, 543, 543, 545, 545, 554, 554, 599, 599, 608, 608, 624, 624, 644, 644, 691, 691, 750, 750, 831, 831, 937, 937, 1284, 1284, 1285, 1285]}}, "density_of_states": {"bin_width_cm-1": 100, "percent_of_modes": [9, 21, 18, 10, 9, 12, 9, 2, 2, 2, 0, 0, 3, 2]}, "mean_frequency_cm-1": 401, "mean_frequency_by_element_cm-1": {"Nd": 142, "W": 199, "B": 909, "O": 454}, "debye_temperature_of_the_mean_frequency_K": 770, "widest_gap_cm-1": 319, "branch_groups": [{"branches": 48, "range_cm-1": [0, 352], "kinetic_energy_percent": {"O": 50, "Nd": 37, "W": 11}}, {"branches": 10, "range_cm-1": [386, 522], "kinetic_energy_percent": {"O": 93}}, {"branches": 12, "range_cm-1": [539, 629], "kinetic_energy_percent": {"O": 96}}, {"branches": 4, "range_cm-1": [636, 693], "kinetic_energy_percent": {"O": 86, "B": 11}}, {"branches": 2, "range_cm-1": [717, 783], "kinetic_energy_percent": {"B": 56, "O": 42}}, {"branches": 2, "range_cm-1": [819, 845], "kinetic_energy_percent": {"O": 99}}, {"branches": 2, "range_cm-1": [932, 943], "kinetic_energy_percent": {"O": 100}}, {"branches": 4, "range_cm-1": [1262, 1349], "kinetic_energy_percent": {"B": 74, "O": 26}}], "zero_point_energy_meV_per_atom": 74.6, "vibrational_free_energy_meV_per_atom": {"50 K": 74, "100 K": 73, "200 K": 63, "298 K": 46, "600 K": -40, "1000 K": -208}, "vibrational_entropy_J_per_K_mol_atoms": {"50 K": 1.5, "100 K": 5.3, "200 K": 13.2, "298 K": 19.7, "600 K": 34.2, "1000 K": 46.1}, "isochoric_heat_capacity_J_per_K_mol_atoms": {"50 K": 3.3, "100 K": 8.2, "200 K": 14.6, "298 K": 18.2, "600 K": 22.5, "1000 K": 24.0}, "isochoric_specific_heat_at_298_K_J_per_g_K": 0.331, "mean_on_site_force_constant_N_per_m": {"Nd": 214, "W": 668, "B": 633, "O": 248}, "rms_displacement_along_one_axis_at_298_K_Å": {"Nd": 0.068, "W": 0.059, "B": 0.073, "O": 0.087}, "rms_displacement_along_one_axis_at_0_K_Å": {"Nd": 0.032, "W": 0.027, "B": 0.052, "O": 0.057}, "rms_displacement_by_axis_at_298_K_Å": {"Nd": {"c": 0.068, "perpendicular to c": 0.068}, "W": {"c": 0.058, "perpendicular to c": 0.06}, "B": {"c": 0.075, "perpendicular to c": 0.072}, "O": {"c": 0.087, "perpendicular to c": 0.088}}}, "structure": {"cell": {"a": 8.709, "c": 5.532}, "sites": [["Nd", "6c", 0.0841, 0.3589, 0], ["W", "2b", "1/3", "2/3", 0.4588], ["B", "2a", 0, 0, 0.3425], ["O", "6c", 0.046, 0.1755, 0.3505], ["O", "6c", 0.1389, 0.621, 0.2329], ["O", "6c", 0.2003, 0.7288, 0.6615]], "relaxed_in": "r²SCAN", "starting_structure": "a calculated one from the Materials Project"}, "ground_state": {"method": "r²SCAN", "program": "our DFT code", "energy_above_hull_meV_per_atom": 0, "magnetic_order_without_4f_moments": "none"}, "notes_on_the_results": {"notes": ["The zone's boundary is listed only where a wave doubles the cell. The softest mode there has 51% of its kinetic energy on Nd, 28% on W and 20% on O. O moves furthest."]}, "run_times": {"this_property": ["Our DFT code, r²SCAN single point (28 atoms, 48 k-points): 32 s on 4 vCPUs (AMD EPYC).", "Our DFT code, r²SCAN single point, 126 runs: from 18 s (28 atoms, 48 k-points) to 62 s (56 atoms, 24 k-points) on 16 vCPUs (AMD EPYC), summing to 76 min.", "Our DFT code, r²SCAN DFPT permittivity and Born charges with their ground state (28 atoms, 36 k-points, 4×4×4 k-mesh for the field's response in a reduced basis): 2.9 min on 16 vCPUs (AMD EPYC).", "phonopy, phonon spectrum and thermal properties from given force constants (28 atoms): 6 s on 4 vCPUs (AMD EPYC).", "phonopy, phonon density of states from given force constants (28 atoms): 3 s on 4 vCPUs (AMD EPYC).", "phonopy, phonon dispersion from given force constants (28 atoms): 2 s on 4 vCPUs (AMD EPYC).", "Together these used 21 vCPU-hours."]}}